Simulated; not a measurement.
{"formula": "SrCuAuSn2", "space_group": "I-4m2", "property": "relaxed structure and formation energy", "method": {"name": "r²SCAN", "program": "dft", "known_error": "On alloys and other crystals with few anions or none in our tests, it missed measured formation enthalpies by 0.05 eV per atom and volumes by 1.5% on average. Its competing phases and elements may have used any of our builds. Put on one zero, their energies agreed within 0.13 meV per atom in nine of ten, but about one magnetic run in fifty ended in another state."}, "notes": ["A learned potential took the relaxation's first steps, and DFT finished it. No distortion of lower symmetry was looked for, except any that an order of spins or orbitals brings, so the crystal may be unstable against one.", "The values with spin–orbit coupling rest on a further run, with no atom moved. All the others leave it out.", "The hull is built from a list of measured and predicted phases of these elements, in the same method. Most of those were relaxed by a learned potential and then loosely by DFT, which in a few left the potential's cell as it was.", "In our tests the cohesive energies of 22 transition metals missed by 0.4 eV per atom on average, and a compound carries its elements' errors in proportion.", "The states at the Fermi level are averaged over about 0.1 eV.", "The formation energy is relative to fcc Sr (ferromagnetic in r²SCAN, unlike the real metal; the moments lower that metal by about 8 meV per Sr atom), fcc Cu, fcc Au and grey Sn.", "Our list of phases has no other structure of this formula, so none was compared.", "r²SCAN puts grey tin, the reference for Sn, about 0.1 eV per atom too far below white tin, the metal (against the real difference in Mehl et al., arXiv:2010.07168). So a metal's formation energy can be about 0.1 eV too high for each Sn atom, as our fit to measured intermetallics also finds, with a wide scatter. That changes its energy above the hull only where elemental Sn is a competing phase."], "values": {"formation_energy_eV_per_atom": -0.433, "energy_above_hull_meV_per_atom": 57, "cohesive_energy_eV_per_atom": 3.56, "band_gap_eV": 0.0, "states_at_fermi_level_per_eV_per_atom": 0.31, "unenhanced_sommerfeld_coefficient_mJ_per_K2_per_mol_of_atoms": 0.74, "density_g_per_cm3": 8.07, "volume_Å3_per_atom": 24.11, "magnetic_order": "none", "formation_energy_with_spin_orbit_eV_per_atom": -0.44, "band_gap_with_spin_orbit_eV": 0.0, "states_at_fermi_level_with_spin_orbit_per_eV_per_atom": 0.32, "dimensions_of_bonding": 3, "is_polar": false, "nearest_neighbours_Å": {"Au–Sn": 2.69, "Cu–Sn": 2.69, "Sr–Sn": 3.58}, "neighbours": {"Sr": "8 Sn at 3.58 Å, 4 Cu at 3.63 Å and 4 Au at 3.63 Å [2 more Sn at 4.15 Å]", "Cu": "4 Sn at 2.69 Å, 4 Au at 3.28 Å and 4 Sr at 3.63 Å", "Au": "4 Sn at 2.69 Å, 4 Cu at 3.28 Å and 4 Sr at 3.63 Å", "Sn": "2 Cu at 2.69 Å, 2 Au at 2.69 Å, 1 Sn at 2.87 Å and 4 Sr at 3.58 Å [1 more Sr at 4.15 Å]"}, "lowest_mixture_of_other_formulas": [{"formula": "SrAuSn", "space_group": "Pnma", "share_of_atoms": 0.467, "formation_energy_eV_per_atom": -0.815, "structure_is_from": "the Materials Project"}, {"formula": "SrCu9Sn4", "space_group": "I4/mcm", "share_of_atoms": 0.311, "formation_energy_eV_per_atom": -0.147, "structure_is_from": "the Materials Project"}, {"formula": "SrAu2Sn2", "space_group": "P4/nmm", "share_of_atoms": 0.111, "formation_energy_eV_per_atom": -0.585, "structure_is_from": "the Materials Project"}, {"formula": "Sn", "share_of_atoms": 0.111}], "energy_above_that_mixture_meV_per_atom": 57}, "structure": {"cell": {"a": 4.645, "c": 11.175}, "sites": [["Sr", "2a", 0, 0, 0], ["Cu", "2c", 0, 0.5, 0.25], ["Au", "2d", 0, 0.5, 0.75], ["Sn", "4e", 0, 0, 0.3716]], "relaxed_in": "r²SCAN", "before_relaxation": {"source": "a calculated one from the Alexandria database", "space_group": "I-4m2", "cell": {"a": 4.723, "c": 11.176}, "sites": [["Sr", "2a", 0, 0, 0], ["Cu", "2c", 0, 0.5, 0.25], ["Au", "2d", 0, 0.5, 0.75], ["Sn", "4e", 0, 0, 0.3708]]}}, "notes_on_the_results": {"notes": ["No lower state came from starting with parallel spins."]}, "run_times": {"relaxation_and_ground_state": ["The learned potential PET-MAD, first guess at the structure, which DFT may not use (5 atoms): 15 s on 4 vCPUs (Intel Xeon).", "r²SCAN single point, 5 runs (5 atoms): from 9 s (75 k-points, spin-polarised) to 18 s (864 k-points) on 4 vCPUs (AMD EPYC), summing to 62 s.", "r²SCAN relaxation (5 atoms, 400 k-points, 4 steps): 21 s on 4 vCPUs (AMD EPYC).", "r²SCAN single point with band energies (5 atoms, 400 k-points, bands at 153 k-points): 27 s on 4 vCPUs (AMD EPYC).", "r²SCAN single point with density of states (5 atoms, 147 k-points, 1,176-point k-mesh for the density of states): 18 s on 4 vCPUs (AMD EPYC).", "r²SCAN+SOC single point with density of states (5 atoms, 147 k-points, 1,176-point k-mesh for the density of states): 19 s on 16 vCPUs (AMD EPYC).", "Together these used 15 vCPU-minutes."]}}